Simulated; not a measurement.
{"formula": "BaAs2", "space_group": "Pc", "property": "Pockels effect", "method": {"name": "r²SCAN perturbation theory for χ⁽²⁾, the Raman tensors and the Born charges, and r²SCAN+rVV10 finite displacements for the vibrations at Γ, in a clamped cell at 0 K and at low optical frequency", "program": "The DFT code, with our own scripts for combining those by Veithen, Gonze and Ghosez's formula", "known_error": "The error of these figures isn't known, since our tests against measurement counted no such run."}, "caution": "Some of these results are doubtful; see the notes after them.", "values": {"largest_r_pm_per_V": null, "largest_n3r_pm_per_V": null, "largest_n3r_over_the_permittivity_along_the_field_pm_per_V": null}, "structure": {"cell": {"a": 6.58, "b": 12.606, "c": 8.099, "beta": 127.96}, "sites": [["Ba", "2a", 0, 0.0771, 0], ["Ba", "2a", 0.2791, 0.2741, 0.5697], ["Ba", "2a", 0.5516, 0.4163, 0.2027], ["As", "2a", 0.1051, 0.4885, 0.2394], ["As", "2a", 0.4305, 0.0777, 0.9055], ["As", "2a", 0.5727, 0.1083, 0.4622], ["As", "2a", 0.7189, 0.155, 0.2526], ["As", "2a", 0.8529, 0.3439, 1.0026], ["As", "2a", 0.898, 0.3467, 0.7138]], "relaxed_in": "r²SCAN+rVV10", "starting_structure": "a measured one from the Crystallography Open Database"}, "ground_state": {"method": "r²SCAN+rVV10", "program": "dft", "energy_above_hull_meV_per_atom": 0, "magnetic_order": "none"}, "notes_on_the_results": {"notes": ["This run failed a check, so its figures are only in these notes, as calculated, and aren't given as values. In r²SCAN+rVV10 the least direct gap is only 0.56 eV, under our limit of 0.7 eV, below which a response of third order depends strongly on the gap, and may not be converged.", "The electrons' response keeps r²SCAN's own gap, which is about 0.6 eV on its k-mesh, though a mesh can miss the band edges. The cell is clamped, as above its acoustic resonances, so the part that a piezoelectric strain adds is left out.", "r in pm/V, with its electrons' and its ions' parts in brackets, and x along a, y along b and z normal to both: r₆₂ = +3.07 (+3.30, −0.23), r₁₃ = −2.00 (−0.98, −1.02), r₅₃ = +1.89 (+1.60, +0.29), r₄₂ = +1.54 (+1.38, +0.16), r₂₃ = +0.91 (+0.71, +0.20), r₂₁ = +0.82 (+2.62, −1.80), and the other independent entries are smaller.", "The largest coefficient for any polarisation of the light and direction of the field is 3.46 pm/V, for light polarised at θ = 69° from z and φ = 50° from x, and a field at θ = 82° from z and φ = 91° from x. The clamped permittivity along that field is 21.1.", "Of that coefficient, taken as positive, the electrons give +3.59 pm/V and the ions −0.13.", "The electrons' refractive index n at low frequency is 3.037 for light polarised at θ = 52° from z and φ = 0° from x; 3.570 along b; 3.762 along c (x lies along a, and z is normal to a and b). A field E changes the refractive index n by −n³rE/2.", "The product n³r reaches 168 pm/V, for light polarised at θ = 49° from z and φ = 180° from x, and a field at θ = 4° from z and φ = 180° from x. There n is 3.729 and r is 3.25 pm/V, of which the electrons give +2.16 pm/V and the ions +1.08. The ions' largest parts come from the vibrations at 103 cm⁻¹ (−0.82 pm/V, with its kinetic energy 56% on As and 44% on Ba) and 97 cm⁻¹ (+0.72 pm/V, with 57% on Ba and 43% on As).", "The ratio of n³r to the clamped permittivity along the field reaches 8.93 pm/V, for light polarised at θ = 49° from z and φ = 180° from x, and a field at θ = 11° from z and φ = 0° from x. There n is 3.727, the clamped permittivity is 18.2, and r is 3.14 pm/V, of which the electrons give +1.66 pm/V and the ions +1.47. The ions' largest parts come from the vibrations at 103 cm⁻¹ (−0.78 pm/V, with its kinetic energy 56% on As and 44% on Ba) and 97 cm⁻¹ (+0.65 pm/V, with 57% on Ba and 43% on As).", "The remaining notes are on the crystal's structure and ground state.", "At its size, the gap in r²SCAN+rVV10 is typically 20 to 40% too narrow, by our tests, and can be under half the real one."]}, "run_times": {"this_property": ["r²SCAN DFPT Raman tensors and χ⁽²⁾ with their ground state (18 atoms, 24 k-points, 196-point k-mesh for the density and further k-points of its own for the field's response): 59 min on 16 vCPUs (AMD EPYC).", "r²SCAN+rVV10 finite-difference Γ-point phonons with their ground state (18 atoms, 80 k-points): 16 min on 16 vCPUs (AMD EPYC).", "r²SCAN DFPT permittivity and Born charges with their ground state (18 atoms, 80 k-points, 196-point k-mesh for the density and further k-points of its own for the field's response): 9.9 min on 16 vCPUs (AMD EPYC).", "Together these used 22 vCPU-hours."]}}